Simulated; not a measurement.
{"formula": "Nb2W4Mo3", "space_group": "P-3m1", "property": "relaxed structure and formation energy", "method": {"name": "r²SCAN", "program": "our DFT code", "known_error": "On alloys and other crystals with few anions or none in our tests, it missed measured formation enthalpies by 0.05 eV per atom and volumes by 1.5% on average. Its competing phases and elements may have used any of our builds. Put on one zero, their energies agreed within 0.13 meV per atom in nine of ten, but about one magnetic run in fifty ended in another state."}, "notes": ["A learned potential took the relaxation's first steps, and DFT finished it. No distortion of lower symmetry was looked for, except any that an order of spins or orbitals brings, so the crystal may be unstable against one.", "The values with spin–orbit coupling rest on a further run, with no atom moved. All the others leave it out. In our tests on six compounds, our DFT code and VASP differed by 0.01 eV per atom on average in the coupling's effect on the formation energy.", "The hull is built from a list of measured and predicted phases of these elements, in the same method. Most of those were relaxed by a learned potential and then loosely by DFT, which in a few left the potential's cell as it was.", "In our tests the cohesive energies of 22 transition metals missed by 0.4 eV per atom on average, and a compound carries its elements' errors in proportion.", "The states at the Fermi level are averaged over about 0.1 eV.", "A label such as W1 counts that element's sites, in the structure's order.", "The formation energy is relative to bcc Nb, bcc W and bcc Mo.", "Our list of phases has no other structure of this formula, so none was compared."], "structure": {"cell": {"a": 4.511, "c": 8.273}, "sites": [["Nb", "2d", "1/3", "2/3", 0.2228], ["W", "2c", 0, 0, 0.3359], ["W", "2d", "1/3", "2/3", 0.8879], ["Mo", "1a", 0, 0, 0], ["Mo", "2d", "1/3", "2/3", 0.5573]], "relaxed_in": "r²SCAN", "before_relaxation": {"source": "a calculated one from the Alexandria database", "space_group": "P-3m1", "cell": {"a": 4.529, "c": 8.311}, "sites": [["Nb", "2d", "1/3", "2/3", 0.2228], ["W", "2c", 0, 0, 0.336], ["W", "2d", "1/3", "2/3", 0.8882], ["Mo", "1a", 0, 0, 0], ["Mo", "2d", "1/3", "2/3", 0.5567]]}}, "values": {"formation_energy_eV_per_atom": -0.047, "energy_above_hull_meV_per_atom": 41, "cohesive_energy_eV_per_atom": 6.89, "band_gap_eV": 0.0, "states_at_fermi_level_per_eV_per_atom": 0.43, "unenhanced_sommerfeld_coefficient_mJ_per_K2_per_mol_of_atoms": 1.01, "density_g_per_cm3": 13.77, "volume_Å3_per_atom": 16.2, "magnetic_order": "none", "formation_energy_with_spin_orbit_eV_per_atom": -0.037, "band_gap_with_spin_orbit_eV": 0.0, "states_at_fermi_level_with_spin_orbit_per_eV_per_atom": 0.42, "dimensions_of_bonding": 3, "is_polar": false, "nearest_neighbours_Å": {"W–W": 2.72, "W–Mo": 2.74, "Nb–W": 2.76}, "neighbours": {"Nb": "7 W (3 at 2.76 and 4 at 2.77 Å) and 7 Mo (1 at 2.77, 3 at 3.18 and 3 at 3.19 Å)", "W1": "4 W (1 at 2.72 and 3 at 3.20 Å), 7 Mo (3 at 2.75, 1 at 2.78 and 3 at 3.18 Å) and 3 Nb at 2.77 Å", "W2": "4 Mo (1 at 2.74 and 3 at 2.76 Å), 4 Nb (3 at 2.76 and 1 at 2.77 Å) and 6 W at 3.20 Å", "Mo1": "8 W (6 at 2.76 and 2 at 2.78 Å) and 6 Nb at 3.19 Å", "Mo2": "7 W (1 at 2.74, 3 at 2.75 and 3 at 3.18 Å), 4 Nb (1 at 2.77 and 3 at 3.18 Å) and 3 Mo at 2.77 Å"}, "lowest_mixture_of_other_formulas": [{"formula": "NbWMo2", "space_group": "Fm-3m", "share_of_atoms": 0.667, "formation_energy_eV_per_atom": -0.107, "structure_is_from": "OQMD"}, {"formula": "NbW5", "space_group": "Cmmm", "share_of_atoms": 0.333, "formation_energy_eV_per_atom": -0.05, "structure_is_from": "Alexandria"}], "energy_above_that_mixture_meV_per_atom": 41}, "notes_on_the_results": {"notes": ["No lower state came from starting with parallel or opposed spins."]}, "run_times": {"relaxation_and_ground_state": ["The learned potential PET-MAD, first guess at the structure, which DFT may not use (9 atoms): 12 s on 4 vCPUs (AMD EPYC).", "Our DFT code, r²SCAN single point, 9 runs (9 atoms): from 10 s (243 k-points, light settings) to 27 s (243 k-points, spin-polarised, light settings) on 4 vCPUs (Intel Xeon), summing to 2.6 min.", "Our DFT code, r²SCAN single point, 3 runs (18 atoms, 144 k-points, spin-polarised, light settings): 5 to 36 s each on 16 vCPUs, summing to 47 s.", "Our DFT code, r²SCAN relaxation, 2 runs (9 atoms): 6 s (726 k-points, 5 steps) and 14 s (320 k-points, 6 steps) on 16 vCPUs.", "Our DFT code, r²SCAN single point with band energies (9 atoms, 375 k-points, bands at 208 k-points): 7 s on 16 vCPUs (AMD EPYC).", "Our DFT code, r²SCAN single point with density of states (9 atoms, 196 k-points, 1,568-point k-mesh for the density of states): 11 s on 16 vCPUs (Intel Xeon).", "Our DFT code, r²SCAN+SOC single point with density of states (9 atoms, 196 k-points, 1,568-point k-mesh for the density of states): 31 s on 16 vCPUs (Intel Xeon).", "Together these used 42 vCPU-minutes."]}}